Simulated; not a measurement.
{"formula": "LuC2", "space_group": "I4/mmm", "property": "formation and cohesive energy", "units": {"formation energy": "eV per atom", "cohesive energy": "eV per atom"}, "notes": ["These energies are for 0 K, without zero-point motion, and without spin–orbit coupling unless their method names it.", "The starting structure is a calculated one from the Materials Project, with 3 atoms in the primitive cell.", "A method without structure_from relaxed the crystal itself. Its time sums all of its runs on this crystal, with any search of magnetic orders. A method with structure_from starts from that ground state, whose runs its time leaves out, and so does one with relaxed_again_from, which then relaxes the crystal by its own method. Runs on elements and free atoms, which many crystals share, are mostly left out too. Machines differ, so like runs' times can differ severalfold. K-points are counted before symmetry."], "calculated": {"learned potentials": [{"method": "MACE-MPA-0 (a learned potential that was trained on PBE), at its own relaxed structure and not DFT's", "program": "UPET 0.3.1; MACE 0.3.16; ASE 3.30", "values": {"formation energy": -0.182}, "vCPU_hours": 0.54, "longest_run": "The learned potentials MACE-MPA-0, PET-MAD, PET-OMat and PET-OMATPES, relaxation in each (70 atoms): 85 s on 4 vCPUs (AMD EPYC)", "time_is_shared_with": ["PET-MAD", "PET-OMATPES", "PET-OMat"]}, {"method": "PET-MAD (a learned potential that was trained on r²SCAN), at its own relaxed structure and not DFT's", "program": "UPET 0.3.1; MACE 0.3.16; ASE 3.30", "values": {"formation energy": -0.292}, "vCPU_hours": 0.54, "longest_run": "The learned potentials MACE-MPA-0, PET-MAD, PET-OMat and PET-OMATPES, relaxation in each (70 atoms): 85 s on 4 vCPUs (AMD EPYC)", "time_is_shared_with": ["PET-OMATPES", "PET-OMat", "MACE-MPA-0"]}, {"method": "PET-OMat (a learned potential that was trained on PBE), at its own relaxed structure and not DFT's", "program": "UPET 0.3.1; MACE 0.3.16; ASE 3.30", "values": {"formation energy": -0.199}, "vCPU_hours": 0.54, "longest_run": "The learned potentials MACE-MPA-0, PET-MAD, PET-OMat and PET-OMATPES, relaxation in each (70 atoms): 85 s on 4 vCPUs (AMD EPYC)", "time_is_shared_with": ["PET-MAD", "PET-OMATPES", "MACE-MPA-0"]}, {"method": "PET-OMATPES (a learned potential that was trained on r²SCAN), at its own relaxed structure and not DFT's", "program": "UPET 0.3.1; MACE 0.3.16; ASE 3.30", "values": {"formation energy": -0.354}, "vCPU_hours": 0.54, "longest_run": "The learned potentials MACE-MPA-0, PET-MAD, PET-OMat and PET-OMATPES, relaxation in each (70 atoms): 85 s on 4 vCPUs (AMD EPYC)", "time_is_shared_with": ["PET-MAD", "PET-OMat", "MACE-MPA-0"]}], "the local density approximation": [{"method": "LDA", "program": "our DFT code", "notes": ["Its PAW files were made for PBE, and in tests two programs' LDA formation energies typically differed by 0.01 eV per atom, and by 0.02 in oxides."], "values": {"formation energy": -0.183}, "vCPU_hours": 0.067, "longest_run": "Our DFT code, LDA relaxation (3 atoms, 19×19×19 k-mesh, 6 steps): 24 s on 4 vCPUs (AMD EPYC)"}], "GGAs": [{"method": "BLYP", "program": "our DFT code", "values": {"formation energy": -0.226}, "vCPU_hours": 0.056, "longest_run": "Our DFT code, BLYP relaxation (3 atoms, 5,488 k-points, 6 steps): 17 s on 4 vCPUs (AMD EPYC)"}, {"method": "PBE", "program": "VASP 6.6.1", "values": {"formation energy": -0.136}}, {"method": "PBE", "program": "our DFT code", "values": {"formation energy": -0.146}, "vCPU_hours": 0.042, "longest_run": "Our DFT code, PBE relaxation (3 atoms, 5,488 k-points, 6 steps): 11 s on 4 vCPUs (AMD EPYC)"}, {"method": "PBEsol", "program": "our DFT code", "values": {"formation energy": -0.172}, "vCPU_hours": 0.054, "longest_run": "Our DFT code, PBEsol relaxation (3 atoms, 19×19×19 k-mesh, 6 steps): 13 s on 4 vCPUs (AMD EPYC)"}, {"method": "PBEsol", "program": "VASP 6.6.1", "values": {"formation energy": -0.162}}, {"method": "revPBE", "program": "our DFT code", "values": {"formation energy": -0.123}, "vCPU_hours": 0.049, "longest_run": "Our DFT code, revPBE relaxation (3 atoms, 5,488 k-points, 6 steps): 11 s on 4 vCPUs (AMD EPYC)"}, {"method": "RPBE", "program": "our DFT code", "values": {"formation energy": -0.117}, "vCPU_hours": 0.062, "longest_run": "Our DFT code, RPBE relaxation (3 atoms, 5,488 k-points, 6 steps): 20 s on 4 vCPUs (AMD EPYC)"}], "GGAs with dispersion forces": [{"method": "BEEF-vdW", "program": "VASP 6.6.1", "values": {"formation energy": -0.18}}, {"method": "optB86b-vdW", "program": "VASP 6.6.1", "values": {"formation energy": -0.253}}, {"method": "optB88-vdW", "program": "VASP 6.6.1", "values": {"formation energy": -0.288}}, {"method": "PBE+D3", "program": "our DFT code", "values": {"formation energy": -0.178}, "vCPU_hours": 0.053, "longest_run": "Our DFT code, PBE+D3 relaxation (3 atoms, 5,488 k-points, 6 steps): 16 s on 4 vCPUs (AMD EPYC)"}, {"method": "rev-vdW-DF2", "program": "VASP 6.6.1", "values": {"formation energy": -0.239}}, {"method": "revPBE+D3", "program": "our DFT code", "values": {"formation energy": -0.186}, "vCPU_hours": 0.044, "longest_run": "Our DFT code, revPBE+D3 relaxation (3 atoms, 5,488 k-points, 6 steps): 11 s on 4 vCPUs (AMD EPYC)"}, {"method": "rVV10", "program": "VASP 6.6.1", "values": {"formation energy": -0.203}}, {"method": "vdW-DF-cx", "program": "VASP 6.6.1", "values": {"formation energy": -0.252}}, {"method": "vdW-DF2", "program": "VASP 6.6.1", "values": {"formation energy": -0.288}}, {"method": "vdW-DF3-opt2", "program": "VASP 6.6.1", "values": {"formation energy": -0.238}}, {"method": "BEEF-vdW, with its ensemble's spread", "program": "VASP 6.6.1", "relaxed_again_from": "r²SCAN", "uncertainty_of_the_calculation": {"formation energy": 0.13}, "values": {"formation energy": -0.18}}], "meta-GGAs": [{"method": "LAK", "program": "VASP 6.6.1", "values": {"formation energy": -0.178}, "notes_on_the_results": {"notes": ["Its formation energy is from hcp Lu (space group P6_3/mmc, ferromagnetic in LAK, unlike the real metal) and graphite (space group P6_3/mmc)."]}}, {"method": "MS2", "program": "VASP 6.6.1", "values": {"formation energy": -0.164}}, {"method": "OFR2", "program": "VASP 6.6.1", "notes": ["In our tests this functional took one or more elements, which it isn't run on, to energies that seem too low by over 0.1 eV per atom. A compound could do the same."], "values": {"formation energy": -0.315}}, {"method": "r²SCAN", "program": "our DFT code", "values": {"formation energy": -0.312, "cohesive energy": 6.83}, "vCPU_hours": 0.086, "longest_run": "Our DFT code, r²SCAN single point with band energies (3 atoms, 1,152 k-points, bands at 463 k-points): 11 s on 4 vCPUs (AMD EPYC)", "notes_on_the_results": {"notes": ["Its formation energy is from hcp Lu (space group P6_3/mmc, ferromagnetic in r²SCAN, unlike the real metal; the moments lower it by about 25 meV per atom) and graphite (space group P6_3/mmc)."]}}, {"method": "r²SCAN", "program": "VASP 6.6.1", "values": {"formation energy": -0.296, "cohesive energy": 6.81}, "notes_on_the_results": {"notes": ["Its formation energy is from hcp Lu (space group P6_3/mmc, ferromagnetic in r²SCAN, unlike the real metal; the moments lower it by about 25 meV per atom) and graphite (space group P6_3/mmc)."]}}, {"method": "r²SCAN", "program": "ABINIT 10.8.3", "values": {"formation energy": -0.242}}, {"method": "r²SCAN+D3", "program": "our DFT code", "values": {"formation energy": -0.324}, "vCPU_hours": 0.089, "longest_run": "Our DFT code, r²SCAN+D3 relaxation (3 atoms, 972 k-points, 6 steps): 10 s on 4 vCPUs (AMD EPYC)", "notes_on_the_results": {"notes": ["Its formation energy is from hcp Lu (space group P6_3/mmc, ferromagnetic in r²SCAN+D3, unlike the real metal; the moments lower it by about 25 meV per atom) and graphite (space group P6_3/mmc)."]}}, {"method": "r²SCAN+D4", "program": "our DFT code", "values": {"formation energy": -0.324}, "vCPU_hours": 0.08, "longest_run": "Our DFT code, r²SCAN+D4 relaxation (3 atoms, 972 k-points, 6 steps): 10 s on 4 vCPUs (AMD EPYC)", "notes_on_the_results": {"notes": ["Its formation energy is from hcp Lu (space group P6_3/mmc, ferromagnetic in r²SCAN+D4, unlike the real metal; the moments lower it by about 25 meV per atom) and graphite (space group P6_3/mmc)."]}}, {"method": "r²SCAN+rVV10", "program": "our DFT code", "values": {"formation energy": -0.34, "cohesive energy": 7.01}, "vCPU_hours": 0.09, "longest_run": "Our DFT code, r²SCAN+rVV10 relaxation (3 atoms, 972 k-points, 6 steps): 10 s on 4 vCPUs (AMD EPYC)", "notes_on_the_results": {"notes": ["Its formation energy is from hcp Lu (space group P6_3/mmc, ferromagnetic in r²SCAN+rVV10, unlike the real metal; the moments lower it by about 25 meV per atom) and graphite (space group P6_3/mmc)."]}}, {"method": "SCAN", "program": "VASP 6.6.1", "values": {"formation energy": -0.254}, "notes_on_the_results": {"notes": ["Its formation energy is from hcp Lu (space group P6_3/mmc, ferromagnetic in SCAN, unlike the real metal) and graphite (space group P6_3/mmc)."]}}], "hybrid functionals": [{"method": "B3LYP", "program": "our DFT code", "values": {"formation energy": -0.251}, "vCPU_hours": 0.64, "longest_run": "Our DFT code, B3LYP relaxation (3 atoms, 600 k-points, 5 steps): 2.1 min on 16 vCPUs (AMD EPYC)", "notes_on_the_results": {"notes": ["Its formation energy is from hcp Lu (space group P6_3/mmc, ferromagnetic in the lowest state that our search found in B3LYP, unlike the real metal) and graphite (space group P6_3/mmc)."]}}, {"method": "HSE06", "program": "our DFT code", "values": {"formation energy": -0.172}, "vCPU_hours": 0.49, "longest_run": "Our DFT code, HSE06 relaxation (3 atoms, 600 k-points, 5 steps): 91 s on 16 vCPUs (AMD EPYC)", "notes_on_the_results": {"notes": ["Its formation energy is from hcp Lu (space group P6_3/mmc, ferromagnetic in the lowest state that our search found in HSE06, unlike the real metal; the moments lower it by about 45 meV per atom) and graphite (space group P6_3/mmc)."]}}, {"method": "HSE06", "program": "VASP 6.6.1", "values": {"formation energy": -0.159}, "notes_on_the_results": {"notes": ["Its formation energy is from hcp Lu (space group P6_3/mmc, ferromagnetic in the lowest state that our search found in HSE06, unlike the real metal; the moments lower it by about 45 meV per atom) and graphite (space group P6_3/mmc)."]}}, {"method": "HSE06+D3", "program": "our DFT code", "values": {"formation energy": -0.219}, "vCPU_hours": 0.42, "longest_run": "Our DFT code, HSE06+D3 relaxation (3 atoms, 600 k-points, 4 steps): 73 s on 16 vCPUs (AMD EPYC)", "notes_on_the_results": {"notes": ["Its formation energy is from hcp Lu (space group P6_3/mmc, ferromagnetic in the lowest state that our search found in HSE06+D3, unlike the real metal; the moments lower it by about 45 meV per atom) and graphite (space group P6_3/mmc)."]}}, {"method": "HSEsol", "program": "our DFT code", "values": {"formation energy": -0.197}, "vCPU_hours": 0.48, "longest_run": "Our DFT code, HSEsol relaxation (3 atoms, 600 k-points, 4 steps): 88 s on 16 vCPUs (AMD EPYC)", "notes_on_the_results": {"notes": ["Its formation energy is from hcp Lu (space group P6_3/mmc, ferromagnetic in the lowest state that our search found in HSEsol, unlike the real metal) and graphite (space group P6_3/mmc)."]}}, {"method": "PBE0", "program": "our DFT code", "values": {"formation energy": -0.164}, "vCPU_hours": 0.61, "longest_run": "Our DFT code, PBE0 relaxation (3 atoms, 600 k-points, 5 steps): 1.9 min on 16 vCPUs (AMD EPYC)", "notes_on_the_results": {"notes": ["Its formation energy is from hcp Lu (space group P6_3/mmc, ferromagnetic in the lowest state that our search found in PBE0, unlike the real metal) and graphite (space group P6_3/mmc)."]}}, {"method": "r²SCAN0", "program": "our DFT code", "values": {"formation energy": -0.268}, "vCPU_hours": 0.53, "longest_run": "Our DFT code, r²SCAN0 relaxation (3 atoms, 600 k-points, 5 steps): 1.7 min on 16 vCPUs (AMD EPYC)", "notes_on_the_results": {"notes": ["Its formation energy is from hcp Lu (space group P6_3/mmc, ferromagnetic in the lowest state that our search found in r²SCAN0, unlike the real metal) and graphite (space group P6_3/mmc)."]}}, {"method": "r²SCANh", "program": "our DFT code", "values": {"formation energy": -0.295}, "vCPU_hours": 0.61, "longest_run": "Our DFT code, r²SCANh relaxation (3 atoms, 600 k-points, 4 steps): 2.0 min on 16 vCPUs (AMD EPYC)", "notes_on_the_results": {"notes": ["Its formation energy is from hcp Lu (space group P6_3/mmc, ferromagnetic in the lowest state that our search found in r²SCANh, unlike the real metal) and graphite (space group P6_3/mmc)."]}}], "the RPA": [{"method": "RPA", "program": "VASP 6.6.1", "structure_from": "r²SCAN", "uncertainty_of_the_calculation": {"formation energy": 0.14, "cohesive energy": 0.17}, "notes": ["The RPA's orbitals, r²SCAN's and not PBEsol's, were chosen here partly because they matched measured energies and volumes slightly better, in tests that may have included this crystal."], "values": {"formation energy": -0.22, "cohesive energy": 6.31}}]}, "without_a_value": [{"methods": ["AM05 in VASP"], "why": "It ran, and gave no value of this that we count. Its report says: Elemental C couldn't be calculated in AM05, so there is no formation energy."}, {"methods": ["revTPSS in VASP"], "why": "Our set-up doesn't run it."}, {"methods": ["r²SCAN-L in VASP"], "why": "Our set-up doesn't run it."}, {"methods": ["AFQMC on cohesion, on r²SCAN in our DFT code"], "why": "Our set-up doesn't run it: This set-up of AFQMC has no energy for a free atom of Lu."}, {"methods": ["diffusion Monte Carlo on cohesion, on r²SCAN in our DFT code"], "why": "Our set-up doesn't run it: This tool has no energy for a free atom of Lu."}]}